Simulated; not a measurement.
{"material": "monolayer PtSe₂ on Cu(111)", "family": "contacts to monolayer semiconductors", "design": {"channel": "PtSe2", "contact": "Cu", "face": null}, "system": "monolayer PtSe₂ on Cu(111)", "channel": "PtSe₂", "contact": "Cu", "contact_structure": "fcc", "contact_face": "(111)", "method": "One unstrained sheet on a slab of the contact, relaxed in r²SCAN+rVV10 by our DFT code, with 0.1 eV of Gaussian smearing, from a structure that the learned potential PET-MAD had chosen and relaxed. The free sheet's HSE06 band edges, with spin–orbit shifts from r²SCAN in VASP, are placed by the electrostatic potential at the sheet's innermost atoms. The values are the cells' weighted mean.", "check_against_measurements": {"summary": "Against published spectra of 18 monolayers on clean conductors (such as those of Bruix et al.), hole barriers were 0.20 eV off (root mean square, and 0.64 at worst), and the change from one channel to another 0.13 eV off, while three monolayer transistors' electron barriers (Xing et al. and Liu et al.) were 0.16 to 0.63 eV under the calculated ones. The change from one contact to another is much less sure: in those spectra it was 0.23 eV off, no better than predicting no change (0.20), and in devices, mostly of thicker flakes that were calculated as one sheet, it was 0.34 eV off against 0.42, a gain that rests on one laboratory's series, with only 5 of 14 large calculated changes measured at half their size or more. One more measured contact gave no result, as its relaxation didn't settle. A later comparison, with one spectrum each of MoSSe, WSSe, PtTe₂, phosphorene, arsenene and PbI₂ (such as that of Sakano et al.), was worse: their hole barriers were 0.38 eV off (0.73 for phosphorene), and a change of channel 0.41 eV, against 0.73 for predicting none. Beyond those, only the dichalcogenides of Mo and W, PtSe₂, InSe and GaSe were compared. The other properties, the metallic compounds and most of the other contacts weren't.", "properties": {"electron barrier": {"bar": "missed, with an error of 0.23 eV in a change of contact in spectra, against 0.20 for predicting no change, though it met the bar in devices and, over all the spectra, for a change of channel", "least_change_taken_as_resolved": "0.45 eV"}, "hole barrier": {"bar": "missed, with an error of 0.23 eV in a change of contact in spectra, against 0.20 for predicting no change, though it met the bar in devices and, over all the spectra, for a change of channel", "least_change_taken_as_resolved": "0.45 eV"}}, "failed": {"a barrier's change between two contacts, against spectra": "an error in a change of 0.23 eV, against a bar of 0.40 and 0.20 for predicting no change, though it beat that against devices"}}, "limits": "This is an ideal, clean and static contact to an undoped sheet, unlike a metal that is evaporated straight onto one. The free sheet's edges are moved rigidly, which leaves out the contact's screening of the gap and the mixing of their states. Barriers read from transistors can be far lower. Only pure Fe, Co and Ni have spin, and no charge density wave is looked for, though a contact's free top layer can relax into one. The sheet can shift one thin slab's work function by up to about 0.3 eV.", "caution": "Some of these results are doubtful; see the notes after them.", "definitions": "The electron barrier is the sheet's conduction edge less the Fermi level, and the hole barrier the Fermi level less its valence edge. The spacing is between the two facing planes of atoms. The work of separation parts the two without letting either relax.", "free_sheet": {"structure": "1T", "lattice_A": [3.684, 3.684], "ionisation_energy_eV": 5.874, "electron_affinity_eV": 4.133}, "values": {"electron_barrier_eV": 0.908, "hole_barrier_eV": 0.833, "work_function_of_slab_underside_eV": 5.073, "vacuum_level_change_on_adding_sheet_eV": -0.211, "rigid_work_of_separation_J_per_m2": 1.212, "spacing_between_outer_planes_A": 2.31}, "cells": [{"contact_thickness": "5 planes", "contact_strains": [-0.0245, -0.0245], "area_A2": 47.03, "weight": 0.5, "values": {"electron_barrier_eV": 0.894, "hole_barrier_eV": 0.847, "work_function_of_slab_underside_eV": 5.067, "vacuum_level_change_on_adding_sheet_eV": -0.214, "rigid_work_of_separation_J_per_m2": 1.221, "spacing_between_outer_planes_A": 2.321}, "largest_force_eV_per_A": 0.028, "structure_from_learned_potential": {"cell_A": [[7.369, 0.0, 0.0], [-3.684, 6.382, 0.0], [0.0, 0.0, 27.357]], "symbols": ["Pt", "Se", "Se", "Pt", "Se", "Se", "Pt", "Se", "Se", "Pt", "Se", "Se", "Cu", "Cu", "Cu", "Cu", "Cu", "Cu", "Cu", "Cu", "Cu", "Cu", "Cu", "Cu", "Cu", "Cu", "Cu", "Cu", "Cu", "Cu", "Cu", "Cu", "Cu", "Cu", "Cu", "Cu", "Cu", "Cu", "Cu", "Cu", "Cu", "Cu", "Cu", "Cu", "Cu", "Cu", "Cu", "Cu", "Cu", "Cu", "Cu", "Cu", "Cu", "Cu", "Cu", "Cu", "Cu"], "positions_A": [[4.477, 1.093, 19.021], [4.473, 3.233, 20.344], [6.317, 2.16, 17.705], [2.642, 4.287, 18.978], [2.646, 6.401, 20.344], [4.478, 5.35, 17.602], [8.17, 1.093, 19.01], [8.178, 3.228, 20.344], [10.006, 2.162, 17.611], [6.323, 4.291, 19.013], [6.32, 6.413, 20.357], [8.164, 5.351, 17.608], [4.93, -0.001, 15.329], [3.696, 2.136, 15.33], [2.473, 0.006, 15.29], [2.472, 4.261, 15.297], [1.255, 2.138, 15.33], [0.02, 0.0, 15.327], [0.026, 4.266, 15.331], [6.164, 2.134, 15.336], [4.926, 4.265, 15.33], [2.456, 5.673, 13.248], [4.913, 1.418, 13.248], [0.0, 5.673, 13.248], [3.684, 3.545, 13.248], [2.456, 1.418, 13.248], [-2.456, 5.673, 13.248], [1.228, 3.545, 13.248], [0.0, 1.418, 13.248], [-1.228, 3.545, 13.248], [3.684, 4.964, 11.166], [6.141, 0.709, 11.166], [1.228, 4.964, 11.166], [4.913, 2.836, 11.166], [3.684, 0.709, 11.166], [-1.228, 4.964, 11.166], [2.456, 2.836, 11.166], [1.228, 0.709, 11.166], [0.0, 2.836, 11.166], [-2.456, 4.254, 9.081], [-3.684, 6.382, 9.081], [2.456, 4.254, 9.081], [-1.228, 2.127, 9.081], [4.913, 0.0, 9.081], [0.0, 4.254, 9.081], [3.684, 2.127, 9.081], [2.456, 0.0, 9.081], [1.228, 2.127, 9.081], [-1.228, 3.545, 7.0], [-2.456, 5.673, 7.0], [3.684, 3.545, 7.0], [0.0, 1.418, 7.0], [2.456, 5.673, 7.0], [1.228, 3.545, 7.0], [4.913, 1.418, 7.0], [0.0, 5.673, 7.0], [2.456, 1.418, 7.0]]}, "structure_after_dft": {"cell_A": [[7.369, 0.0, 0.0], [-3.684, 6.382, 0.0], [0.0, 0.0, 27.357]], "symbols": ["Pt", "Se", "Se", "Pt", "Se", "Se", "Pt", "Se", "Se", "Pt", "Se", "Se", "Cu", "Cu", "Cu", "Cu", "Cu", "Cu", "Cu", "Cu", "Cu", "Cu", "Cu", "Cu", "Cu", "Cu", "Cu", "Cu", "Cu", "Cu", "Cu", "Cu", "Cu", "Cu", "Cu", "Cu", "Cu", "Cu", "Cu", "Cu", "Cu", "Cu", "Cu", "Cu", "Cu", "Cu", "Cu", "Cu", "Cu", "Cu", "Cu", "Cu", "Cu", "Cu", "Cu", "Cu", "Cu"], "positions_A": [[4.449, 1.09, 19.028], [4.443, 3.235, 20.34], [6.292, 2.155, 17.724], [2.618, 4.285, 18.983], [2.621, 6.394, 20.339], [4.453, 5.343, 17.614], [8.147, 1.087, 19.016], [8.155, 3.227, 20.333], [9.988, 2.159, 17.627], [6.296, 4.293, 19.018], [6.292, 6.411, 20.356], [8.144, 5.348, 17.626], [4.922, -0.005, 15.339], [3.686, 2.134, 15.338], [2.464, 0.003, 15.294], [2.462, 4.257, 15.29], [1.242, 2.136, 15.33], [0.006, -0.004, 15.332], [0.017, 4.26, 15.333], [6.152, 2.131, 15.352], [4.914, 4.259, 15.334], [2.456, 5.673, 13.25], [4.913, 1.418, 13.25], [0.0, 5.673, 13.25], [3.684, 3.545, 13.25], [2.456, 1.418, 13.25], [-2.456, 5.673, 13.25], [1.228, 3.545, 13.25], [0.0, 1.418, 13.25], [-1.228, 3.545, 13.25], [3.684, 4.964, 11.171], [6.141, 0.709, 11.171], [1.228, 4.964, 11.171], [4.913, 2.836, 11.171], [3.684, 0.709, 11.171], [-1.228, 4.964, 11.171], [2.456, 2.836, 11.171], [1.228, 0.709, 11.171], [0.0, 2.836, 11.171], [-2.456, 4.254, 9.09], [-3.684, 6.382, 9.09], [2.456, 4.254, 9.09], [-1.228, 2.127, 9.09], [4.913, 0.0, 9.09], [0.0, 4.254, 9.09], [3.684, 2.127, 9.09], [2.456, 0.0, 9.09], [1.228, 2.127, 9.09], [-1.228, 3.545, 7.006], [-2.456, 5.673, 7.006], [3.684, 3.545, 7.006], [0.0, 1.418, 7.006], [2.456, 5.673, 7.006], [1.228, 3.545, 7.006], [4.913, 1.418, 7.006], [0.0, 5.673, 7.006], [2.456, 1.418, 7.006]]}}, {"contact_thickness": "6 planes", "contact_strains": [-0.0245, -0.0245], "area_A2": 47.03, "weight": 0.5, "values": {"electron_barrier_eV": 0.923, "hole_barrier_eV": 0.818, "work_function_of_slab_underside_eV": 5.078, "vacuum_level_change_on_adding_sheet_eV": -0.208, "rigid_work_of_separation_J_per_m2": 1.203, "spacing_between_outer_planes_A": 2.299}, "largest_force_eV_per_A": 0.016, "structure_from_learned_potential": {"cell_A": [[7.369, 0.0, 0.0], [-3.684, 6.382, 0.0], [0.0, 0.0, 29.465]], "symbols": ["Pt", "Se", "Se", "Pt", "Se", "Se", "Pt", "Se", "Se", "Pt", "Se", "Se", "Cu", "Cu", "Cu", "Cu", "Cu", "Cu", "Cu", "Cu", "Cu", "Cu", "Cu", "Cu", "Cu", "Cu", "Cu", "Cu", "Cu", "Cu", "Cu", "Cu", "Cu", "Cu", "Cu", "Cu", "Cu", "Cu", "Cu", "Cu", "Cu", "Cu", "Cu", "Cu", "Cu", "Cu", "Cu", "Cu", "Cu", "Cu", "Cu", "Cu", "Cu", "Cu", "Cu", "Cu", "Cu", "Cu", "Cu", "Cu", "Cu", "Cu", "Cu", "Cu", "Cu", "Cu"], "positions_A": [[3.684, 1.942, 21.084], [3.684, 4.058, 22.45], [5.524, 3.009, 19.716], [1.838, 5.133, 21.118], [1.826, 7.262, 22.451], [3.683, 6.204, 19.812], [7.368, 1.948, 21.129], [7.368, 4.074, 22.465], [9.207, 3.007, 19.717], [5.53, 5.133, 21.119], [5.541, 7.263, 22.452], [7.365, 6.203, 19.706], [4.906, -0.01, 17.433], [3.685, 2.118, 17.401], [2.463, -0.01, 17.434], [2.455, 4.233, 17.433], [1.234, 2.12, 17.434], [-0.0, -0.019, 17.442], [0.0, 4.244, 17.395], [6.136, 2.119, 17.434], [4.914, 4.233, 17.433], [2.456, 5.673, 15.351], [4.913, 1.418, 15.351], [0.0, 5.673, 15.351], [3.684, 3.545, 15.351], [2.456, 1.418, 15.351], [-2.456, 5.673, 15.351], [1.228, 3.545, 15.351], [0.0, 1.418, 15.351], [-1.228, 3.545, 15.351], [3.684, 4.964, 13.264], [6.141, 0.709, 13.264], [1.228, 4.964, 13.264], [4.913, 2.836, 13.264], [3.684, 0.709, 13.264], [-1.228, 4.964, 13.264], [2.456, 2.836, 13.264], [1.228, 0.709, 13.264], [0.0, 2.836, 13.264], [-2.456, 4.254, 11.171], [-3.684, 6.382, 11.171], [2.456, 4.254, 11.171], [-1.228, 2.127, 11.171], [4.913, 0.0, 11.171], [0.0, 4.254, 11.171], [3.684, 2.127, 11.171], [2.456, 0.0, 11.171], [1.228, 2.127, 11.171], [-1.228, 3.545, 9.083], [-2.456, 5.673, 9.083], [3.684, 3.545, 9.083], [0.0, 1.418, 9.083], [2.456, 5.673, 9.083], [1.228, 3.545, 9.083], [4.913, 1.418, 9.083], [0.0, 5.673, 9.083], [2.456, 1.418, 9.083], [0.0, 2.836, 7.0], [-1.228, 4.964, 7.0], [4.913, 2.836, 7.0], [1.228, 0.709, 7.0], [3.684, 4.964, 7.0], [2.456, 2.836, 7.0], [6.141, 0.709, 7.0], [1.228, 4.964, 7.0], [3.684, 0.709, 7.0]]}, "structure_after_dft": {"cell_A": [[7.369, 0.0, 0.0], [-3.684, 6.382, 0.0], [0.0, 0.0, 29.465]], "symbols": ["Pt", "Se", "Se", "Pt", "Se", "Se", "Pt", "Se", "Se", "Pt", "Se", "Se", "Cu", "Cu", "Cu", "Cu", "Cu", "Cu", "Cu", "Cu", "Cu", "Cu", "Cu", "Cu", "Cu", "Cu", "Cu", "Cu", "Cu", "Cu", "Cu", "Cu", "Cu", "Cu", "Cu", "Cu", "Cu", "Cu", "Cu", "Cu", "Cu", "Cu", "Cu", "Cu", "Cu", "Cu", "Cu", "Cu", "Cu", "Cu", "Cu", "Cu", "Cu", "Cu", "Cu", "Cu", "Cu", "Cu", "Cu", "Cu", "Cu", "Cu", "Cu", "Cu", "Cu", "Cu"], "positions_A": [[3.678, 1.969, 21.066], [3.679, 4.085, 22.414], [5.517, 3.031, 19.703], [1.827, 5.162, 21.103], [1.818, 7.296, 22.421], [3.679, 6.234, 19.807], [7.363, 1.982, 21.113], [7.363, 4.106, 22.436], [9.208, 3.031, 19.703], [5.531, 5.162, 21.102], [5.54, 7.296, 22.421], [7.363, 6.236, 19.689], [4.909, -0.005, 17.433], [3.684, 2.121, 17.397], [2.459, -0.005, 17.433], [2.459, 4.237, 17.435], [1.234, 2.12, 17.436], [-0.0, -0.011, 17.442], [-0.0, 4.246, 17.398], [6.134, 2.12, 17.436], [4.909, 4.237, 17.435], [2.456, 5.673, 15.347], [4.913, 1.418, 15.347], [0.0, 5.673, 15.347], [3.684, 3.545, 15.347], [2.456, 1.418, 15.347], [-2.456, 5.673, 15.347], [1.228, 3.545, 15.347], [0.0, 1.418, 15.347], [-1.228, 3.545, 15.347], [3.684, 4.964, 13.261], [6.141, 0.709, 13.261], [1.228, 4.964, 13.261], [4.913, 2.836, 13.261], [3.684, 0.709, 13.261], [-1.228, 4.964, 13.261], [2.456, 2.836, 13.261], [1.228, 0.709, 13.261], [0.0, 2.836, 13.261], [-2.456, 4.254, 11.179], [-3.684, 6.382, 11.179], [2.456, 4.254, 11.179], [-1.228, 2.127, 11.179], [4.913, 0.0, 11.179], [0.0, 4.254, 11.179], [3.684, 2.127, 11.179], [2.456, 0.0, 11.179], [1.228, 2.127, 11.179], [-1.228, 3.545, 9.095], [-2.456, 5.673, 9.095], [3.684, 3.545, 9.095], [0.0, 1.418, 9.095], [2.456, 5.673, 9.095], [1.228, 3.545, 9.095], [4.913, 1.418, 9.095], [0.0, 5.673, 9.095], [2.456, 1.418, 9.095], [0.0, 2.836, 7.006], [-1.228, 4.964, 7.006], [4.913, 2.836, 7.006], [1.228, 0.709, 7.006], [3.684, 4.964, 7.006], [2.456, 2.836, 7.006], [6.141, 0.709, 7.006], [1.228, 4.964, 7.006], [3.684, 0.709, 7.006]]}}], "notes_on_the_results": {"notes": ["the sheet is chemically bound, by over 1 J/m², so mixed states may lie in its gap, and the barriers only say where the free sheet's edges would lie"]}, "run_times": ["starting structure from the learned potential PET-MAD, 2 runs (57 to 66 atoms): 57 to 63 s each on 16 vCPUs (Intel Xeon).", "r²SCAN+rVV10 relaxation in our DFT code, 2 runs (57 to 66 atoms): 331 to 711 s each on 16 vCPUs (Intel Xeon).", "r²SCAN+rVV10 single point in our DFT code, 2 runs (57 to 66 atoms): 297 to 345 s each on 16 vCPUs (AMD EPYC, Intel Xeon).", "r²SCAN+rVV10 single points on the whole and its two parts in our DFT code, 2 runs (57 to 66 atoms): 132 to 179 s each on 16 vCPUs (AMD EPYC, Intel Xeon)."]}